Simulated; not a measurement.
{"formula": "V3CoRh2", "space_group": "Cmmm", "property": "magnetic moments under pressure", "method": {"name": "r²SCAN, from cells of slightly less and more volume with the shape and atoms relaxed, at 0 K", "program": "dft", "known_error": "In our tests of r²SCAN on three strongly magnetic metals, the net moment's fall with pressure was within 12% of the measured one in two of them, but three times too small in YFe₂, and in 29 crystals whose d ln m/d ln V was 1 or more, another meta-GGA found no magnetic order in half, and typically differed by a factor of two in the rest."}, "notes": ["The remaining notes are on the crystal's structure and ground state.", "r²SCAN puts the magnetic metals Cr, Fe and Co too low in energy beside many of their compounds, so one that has been made can seem unstable, most of all where that element is among its competing phases.", "r²SCAN can give a metal moments that are too large, or that the real one lacks, and can choose the wrong order."], "caution": "The crystal's structure or ground state is in some doubt; see the notes after the results.", "values": {"log_moment_slope_with_log_volume": 4.8, "hydrostatic_bulk_modulus_GPa": 210}, "structure": {"cell": {"a": 3.834, "b": 11.464, "c": 7.076}, "sites": [["V", "4k", 0, 0, 0.2449], ["V", "8n", 0, 0.3302, 0.2397], ["Co", "4i", 0, 0.1691, 0], ["Rh", "2b", 0.5, 0, 0], ["Rh", "2c", 0.5, 0, 0.5], ["Rh", "4j", 0, 0.1664, 0.5]], "relaxed_in": "r²SCAN", "starting_structure": "a calculated one from the Alexandria database"}, "ground_state": {"method": "r²SCAN", "program": "dft", "energy_above_hull_meV_per_atom": 69, "magnetic_order": "antiferromagnetic", "kind_of_order_is_decided_in_this_method": false}, "notes_on_the_results": {"notes": ["With 2% less and more volume (steps of 0.02 in ln V), and the shape and atoms relaxed, in the same magnetic order, the pressure changes by +4.40 and −3.99 GPa, which is a bulk modulus of 210 GPa. Each 1% of volume changes a by 0.39%, b by 0.40% and c by 0.21%.", "The integral of the spin density's size, which is 0.60 μB per atom, changes by −9.74% when squeezed and by +9.45% when stretched, so d ln m/d ln V is 4.80.", "The remaining notes are on the crystal's structure and ground state.", "The magnetic order is undecided, since the lowest states are too close to rank with confidence.", "In its magnetic order, a distortion shifts atoms by up to 0.01 Å, which is averaged out in the structure that is given."]}, "run_times": {"this_property": ["r²SCAN relaxation in a fixed cell, 7 runs (12 atoms, 540 k-points, spin-polarised): from 1.9 min (1 step) to 4.0 min (4 steps) on 16 vCPUs (Intel Xeon), summing to 19 min."]}}